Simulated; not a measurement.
{"formula": "C40H34N4", "space_group": "P-1", "property": "spin–orbit splittings at the band edges", "method": {"name": "r²SCAN with spin–orbit coupling", "program": "dft", "known_error": "In our tests on 11 semiconductors with no atom heavier than tellurium, r²SCAN's split-off energies were typically 5% under the measured ones (in Carrier and Wei, arXiv:cond-mat/0403409), while its gaps are usually too narrow, and its spin splittings have had only one test against measurement (Sakano et al., arXiv:1205.3005)."}, "notes": ["The bands, and so the gap, were made self-consistent with spin–orbit coupling, with no atom moved.", "The crystal has an inversion, which with time reversal keeps every level twofold, so no band's spins are split."], "caution": "The crystal's structure or ground state is in some doubt; see the notes after the results.", "values": {"r²SCAN_gap_without_the_coupling_eV": 1.48, "r²SCAN_gap_with_the_coupling_eV": 1.48, "valence_top_at": "Γ", "conduction_bottom_at": "Γ", "valence_spin_splitting_meV": 0, "valence_spin_splitting_coefficient_α_eV_Å": 0, "conduction_spin_splitting_meV": 0, "conduction_spin_splitting_coefficient_α_eV_Å": 0}, "structure": {"cell": {"a": 8.336, "b": 8.399, "c": 10.329, "alpha": 74.49, "beta": 89.42, "gamma": 88.03}, "sites": [["C", "2i", -0.0021, 0.4373, 0.2643], ["C", "2i", 0.0101, 0.6327, 0.597], ["C", "2i", 0.1025, 0.7665, 0.1181], ["C", "2i", 0.1464, 0.5179, 0.8059], ["C", "2i", 0.1568, 0.6647, 0.532], ["C", "2i", 0.1532, 0.4576, 0.191], ["C", "2i", 0.177, 0.8951, 0.0317], ["C", "2i", 0.1912, 0.6181, 0.1191], ["C", "2i", 0.1954, 0.0232, 0.6587], ["C", "2i", 0.2079, 0.1513, 0.2747], ["C", "2i", 0.2483, 0.3145, 0.1945], ["C", "2i", 0.2652, 0.136, 0.7059], ["C", "2i", 0.2929, 0.5508, 0.7406], ["C", "2i", 0.301, 0.6288, 0.6034], ["C", "2i", 0.3143, 0.8305, 0.9772], ["C", "2i", 0.3299, 0.0479, 0.2587], ["C", "2i", 0.3777, 0.1015, 0.8239], ["C", "2i", 0.4208, 0.9206, 0.8824], ["C", "2i", 0.4413, 0.1468, 0.1649], ["C", "2i", 0.4587, 0.6806, 0.5373], ["H", "2i", -0.0024, 0.7736, 0.1786], ["H", "2i", 0.1005, 0.3382, 0.46], ["H", "2i", 0.1004, 0.1199, 0.3332], ["H", "2i", 0.116, 0.0598, 0.5726], ["H", "2i", 0.1437, 0.4603, 0.9132], ["H", "2i", 0.1414, 0.0238, 0.0105], ["H", "2i", 0.1587, 0.7198, 0.424], ["H", "2i", 0.215, 0.8916, 0.7031], ["H", "2i", 0.242, 0.2669, 0.6584], ["H", "2i", 0.3249, 0.1551, 0.9009], ["H", "2i", 0.3403, 0.9169, 0.3044], ["H", "2i", 0.4035, 0.5205, 0.7977], ["H", "2i", 0.4027, 0.583, 0.013], ["H", "2i", 0.4645, 0.6658, 0.4355], ["H", "2i", 0.4407, 0.3898, 0.4054], ["H", "2i", 0.4772, 0.8112, 0.5302], ["H", "2i", 0.486, 0.1719, 0.7936], ["N", "2i", 0.3203, 0.663, 0.0354], ["N", "2i", 0.3893, 0.3091, 0.1271]], "relaxed_in": "r²SCAN+rVV10", "starting_structure": "a measured one from the Crystallography Open Database"}, "ground_state": {"method": "r²SCAN+rVV10", "program": "dft", "energy_above_hull_meV_per_atom": 186, "magnetic_order": "none"}, "notes_on_the_results": {"notes": ["Without the coupling, neither edge is a threefold level that lies clear of the other bands, so no split-off energy is given.", "The remaining notes are on the crystal's structure and ground state.", "In our tests on crystals of molecules, so narrow a gap in r²SCAN+rVV10 was typically 25 to 40% narrower than HSE06's, which may itself be too narrow."]}, "run_times": {"this_property": ["r²SCAN single point, 2 runs (78 atoms): 17 s (18 k-points) and 22 s (72 k-points) on 16 vCPUs.", "r²SCAN single point with band energies, 2 runs (78 atoms, 18 k-points): 12 s (bands at 23 k-points) and 67 s (bands at 68 k-points) on 16 vCPUs.", "r²SCAN+SOC single point with band energies (78 atoms, 18 k-points, with a search for the band edges over many further k-points): 20 s on 16 vCPUs (AMD EPYC).", "Together these used 37 vCPU-minutes."]}}